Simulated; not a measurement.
{"formula": "Pd2TiIn", "space_group": "Fm-3m", "property": "relaxed structure and ground state", "method": {"name": "r²SCANh", "program": "dft", "in_general": "The crystal is relaxed with density functional theory in a plane-wave PAW code, using r²SCANh, a hybrid of r²SCAN with a tenth of exact exchange, with spin. DFT starts from a learned potential's guess (PET-MAD or PET-OMat) where that lies near the starting structure, and from the starting structure too where the guess goes far. A few collinear magnetic orders are tried wherever a moment survives, and the relaxation keeps the starting symmetry unless such an order lowers it. All this is at 0 K, for perfectly ordered crystals, without zero-point energy, spin–orbit coupling, a Hubbard U or long-range dispersion forces. Here r²SCAN relaxes each crystal first and searches its magnetic orders. r²SCANh then relaxes it again on a coarser k-mesh, and its energy is corrected to the usual mesh by the change that r²SCAN shows between the two. That leaves an error of about 2 meV per atom in an insulator, and up to 20 in a metal. Where both functionals give a crystal no moments and a gap of over 0.15 eV, and r²SCAN shows that the coarser mesh displaces its structure, that is corrected in the same way.", "caveats": ["In a magnetic alloy or element, r²SCANh has several states of the d orbitals, and one of lower symmetry may lie below this one. In our tests in HSE06 one did in four of eight such metals, by 0.04 to 0.21 eV per atom."]}, "notes": ["In a magnetic alloy or element, r²SCANh has several states of the d orbitals, and one of lower symmetry may lie below this one. In our tests in HSE06 one did in four of eight such metals, by 0.04 to 0.21 eV per atom.", "r²SCANh began from r²SCAN's result, and ran on a coarser k-mesh. Its energy is corrected to the usual mesh by the change that r²SCAN shows between the two, which in a metal leaves it uncertain by 5 to 20 meV per atom."], "values": {"volume_Å3_per_atom": 16.33, "density_g_per_cm3": 9.55, "band_gap_eV": 0.0, "magnetic_order": "ferromagnetic", "net_spin_moment_μB_per_formula_unit": 0.69, "largest_atomic_spin_moment_μB": 0.51}, "structure": {"cell": {"a": 6.392}, "sites": [["Pd", "8c", 0.25, 0.25, 0.25], ["Ti", "4a", 0, 0, 0], ["In", "4b", 0.5, 0.5, 0.5]], "relaxed_in": "r²SCANh", "starting_structure": "a calculated one from the Materials Cloud three-dimensional crystals database, as copied in the data set Massive Atomic Diversity", "before_relaxation": {"space_group": "Fm-3m", "cell": {"a": 6.359}, "sites": [["Pd", "8c", 0.25, 0.25, 0.25], ["Ti", "4a", 0, 0, 0], ["In", "4b", 0.5, 0.5, 0.5]]}}, "notes_on_the_results": {"notes": ["Relaxed Pd₂TiIn: space group Fm-3m, 4 atoms in the primitive cell, 16.33 Å³ per atom, 9.55 g/cm³", "Neighbours: Pd has 4 Ti at 2.77 Å, 4 In at 2.77 Å and 6 Pd at 3.20 Å. Ti has 8 Pd at 2.77 Å and 6 In at 3.20 Å. In has 8 Pd at 2.77 Å and 6 Ti at 3.20 Å.", "Formation energy: −0.676 eV per atom, from fcc Pd (space group Fm-3m, ferromagnetic in the lowest state that our search found in r²SCANh, unlike the real metal), hcp Ti (space group P6_3/mmc) and tetragonal In (space group I4/mmm).", "Magnetism: ferromagnetic, with a net moment of 0.69 μB per formula unit (μ₀M = 0.123 T). The moments within atomic spheres, whose radii are about 0.4 of each atom's shortest bond and so grow with it, are Pd 0.04, Ti 0.51 μB. r²SCAN gives smaller moments or none. These came from a start with parallel high spins in r²SCANh, which ended 2 meV per atom below its run from r²SCAN's state, before any atom moved. Opposed spins of that size weren't tried, so they may lie lower.", "r²SCAN had relaxed the crystal to 16.39 Å³ per atom.", "Band gap (r²SCANh): none, so it is a metal."]}, "run_times": {"this_calculation": ["r²SCAN single point, 18 runs: from 3 s (4 atoms, 7×7×7 k-mesh) to 13 s (8 atoms, 256 k-points, spin-polarised, light settings) on 4 vCPUs (AMD EPYC), summing to 2.1 min.", "r²SCAN relaxation, 3 runs (4 atoms, 4 steps): from 8 s (8×8×8 k-mesh, spin-polarised) to 12 s (15×15×15 k-mesh) on 4 vCPUs (AMD EPYC), summing to 29 s.", "r²SCANh single point, 3 runs (4 atoms, 7×7×7 k-mesh): from 18 s to 84 s (spin-polarised) on 16 vCPUs (AMD EPYC), summing to 2.2 min.", "r²SCANh relaxation, 2 runs (4 atoms, 7×7×7 k-mesh, 4 steps): 57 s and 5.0 min (spin-polarised) on 16 vCPUs (AMD EPYC).", "Together these used 2.3 vCPU-hours."]}}